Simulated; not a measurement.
{"formula": "ZrOSCl6", "space_group": "P2_1/c", "property": "spin–orbit splittings at the band edges", "method": {"name": "r²SCAN with spin–orbit coupling", "program": "dft", "known_error": "In our tests on 11 semiconductors with no atom heavier than tellurium, r²SCAN's split-off energies were typically 5% under the measured ones (in Carrier and Wei, arXiv:cond-mat/0403409), while its gaps are usually too narrow, and its spin splittings have had only one test against measurement (Sakano et al., arXiv:1205.3005)."}, "notes": ["The bands, and so the gap, were made self-consistent with spin–orbit coupling, with no atom moved.", "The crystal has an inversion, which with time reversal keeps every level twofold, so no band's spins are split.", "Coordinates of k are in the reciprocal axes of the conventional cell.", "The remaining notes are on the crystal's structure and ground state.", "A real form can lie above another if it is made at high pressure or temperature. DFT can also misrank two forms, as r²SCAN puts rutile above anatase, and hcp Co above bcc.", "Another structure of this formula may hold other molecules, as an isomer does, and then isn't a form of the same compound.", "In a crystal of molecules, the gap in r²SCAN+rVV10 was typically 35 to 45% narrower than by G₀W₀ in our tests."], "caution": "The crystal's structure or ground state is in some doubt; see the notes after the results.", "values": {"r²SCAN_gap_without_the_coupling_eV": 3.53, "r²SCAN_gap_with_the_coupling_eV": 3.53, "valence_top_at": "near k = (0.04, 0, 0.29)", "conduction_bottom_at": "near k = (0.02, 0, 0.04)", "valence_spin_splitting_meV": 0, "valence_spin_splitting_coefficient_α_eV_Å": 0, "conduction_spin_splitting_meV": 0, "conduction_spin_splitting_coefficient_α_eV_Å": 0}, "structure": {"cell": {"a": 7.037, "b": 23.563, "c": 6.645, "beta": 115.11}, "sites": [["Zr", "4e", 0.1588, 0.0703, 0.0027], ["O", "4e", 0.1727, 0.5952, 0.7372], ["S", "4e", 0.3394, 0.6297, 0.9042], ["Cl", "4e", 0.0396, 0.5243, 0.2874], ["Cl", "4e", 0.1769, 0.1575, 0.1892], ["Cl", "4e", 0.2236, 0.6561, 0.1254], ["Cl", "4e", 0.2752, 0.1033, 0.7386], ["Cl", "4e", 0.3314, 0.7067, 0.753], ["Cl", "4e", 0.477, 0.0299, 0.256]], "relaxed_in": "r²SCAN+rVV10", "starting_structure": "a measured one from the Crystallography Open Database"}, "ground_state": {"method": "r²SCAN+rVV10", "program": "dft", "energy_above_hull_meV_per_atom": 14, "magnetic_order": "none"}, "notes_on_the_results": {"notes": ["Without the coupling, neither edge is a threefold level that lies clear of the other bands, so no split-off energy is given.", "The remaining notes are on the crystal's structure and ground state.", "The crystal's relaxation moved far from the starting structure.", "Its cell's b ends 9% longer than in the measured structure from which it began, which is beyond the usual error.", "The crystal lies 14 meV per atom above another structure of this formula, one from the Materials Project in space group P2_1/c too but with its atoms arranged differently."]}, "run_times": {"this_property": ["r²SCAN single point (36 atoms, 12 k-points): 24 s on 4 vCPUs (AMD EPYC).", "r²SCAN single point (36 atoms, 40 k-points): 37 s on 16 vCPUs (Intel Xeon).", "r²SCAN single point with band energies, 3 runs (36 atoms, 12 k-points): from 14 s (bands at 8 k-points) to 39 s (bands at 67 k-points) on 16 vCPUs (AMD EPYC), summing to 69 s.", "r²SCAN+SOC single point with band energies (36 atoms, 12 k-points, with a search for the band edges over many further k-points): 40 s on 16 vCPUs (AMD EPYC).", "Together these used 41 vCPU-minutes."]}}